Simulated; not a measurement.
{"material": "amorphous SiO₂/largely crystalline HfO₂ with an oxide layer of 75% La and 25% Hg", "family": "dipole layers between amorphous silica and largely crystalline hafnia", "design": {"dopant": "La", "codopant": "Hg", "share": 25}, "added_cations_1e14_per_cm2": {"Hg": 1.81, "La": 5.44}, "method": "Learned potentials made this structure. NEP89 quenched the two films, and PET-MAD relaxed them, and then, with every mass set to 25 u, melted the middle of the stack at 5000 K, held it at 3200 K for 4.5 ps, cooled it to 1400 K in 9 ps and then to 100 K, and relaxed it. r²SCAN at 500 eV (PAW, Γ point, dipole correction) then relaxed it for up to 12 steps, towards 0.12 eV/Å. Atoms tagged 0 stayed where the potentials put them, and those tagged 2 moved as one body. The undoped stacks' and crystalline oxides' values were calculated beforehand in the DFT code, with the same PAW files. A threshold shift is the vacuum step of a blank, which is the same stack with a layer of HfO₂, less this stack's.", "check_against_measurements": "This method missed its check: for six elements, differences between mean shifts were 0.32 V off, where 0.25 was allowed and predicting no change gives 0.44. That supports a large change's direction, and not its size. The other quantities are unchecked. No measured shift was compared for Hg.", "limits": "There is no silicon channel, gate metal or fixed charge, and the layer was put at the interface by hand. The potentials have no explicit long-range electrostatics. PET-MAD's energies favour large dipoles more than r²SCAN's do, so it probably exaggerates differences between layers. The slab's free faces can set its gap. The melt's height is fixed by an assumed volume for each oxide, which the added thickness mostly repeats.", "note": "This is one small glass. Its step scatters from glass to glass by 0.6 to 1.2 V, depending on the layer, so only the mean of many is a prediction. A state's shares are as the DFT code divides it among the atoms, and another division would give other shares.", "zero_of_the_shifts": "The blank only adds HfO₂ to HfO₂, which should shift nothing, yet its vacuum step lies 0.26 ± 0.05 V from that of the stack with no layer, for an unknown cause. So the zero of these shifts is unsure by about that much, and those from the blank were mostly more negative than the measured ones.", "threshold_shift_of_all_cells_V": {"mean": -0.756, "standard_error": 0.068, "cells": 102, "mean_from_the_stack_with_no_layer": -0.483}, "r2SCAN": {"vacuum_step_hafnia_less_silica_eV": -0.839, "slab_gap_eV": 3.276, "highest_filled_state_shares": {"Si": 0.01, "O": 0.89, "Hf": 0.02, "La": 0.03, "Hg": 0.04}, "lowest_empty_state_shares": {"Si": 0.03, "O": 0.52, "Hf": 0.02, "La": 0.04, "Hg": 0.39}, "threshold_shift_V": -0.013, "largest_force_left_eV_per_angstrom": 0.399, "dopants": {"Hg": {"effective_coordination_number": 2.43, "oxygen_bond_angstrom": 2.116, "share_of_its_oxygens_on_Si": 0.4, "share_of_its_oxygens_on_Hf": 0.6}, "La": {"effective_coordination_number": 5.07, "oxygen_bond_angstrom": 2.415, "share_of_its_oxygens_on_Si": 0.29, "share_of_its_oxygens_on_Hf": 0.71}}, "Si_O_Si_bridges": 44, "oxygens_on_one_Si": 8, "O_O_bonds": 0}, "structure_from_the_learned_potentials": {"cell_angstrom": [10.5, 10.5, 29.0], "elements": "Si O Si O O O O O O Si O O O O Si Si O Si O Si O O O O Si O Si Si O O Si O O Si Si Si O O O Si O Si O O O Si Si Si Si O O O O O O O O O O O Si Si O O Si O O Si O O O O O O O Hf Hf O O Hf O O O Hf O O Hf O Hf O O Hf O Hf O O Hf Hf O O Hf O O Hf O O O O Hf Hf Hf O O O O O Hf O Hf O O O O O O O O Hf Hf O O O Hf Hf Hf O O O O O O Hf Hf O O O La O La O Hg O O O La La La La O O Hg O O", "tags": "0001010000110101000111100111100111110110010100100001100100011101111000111121211111212121212121111122121121212222111221222221121112212212122212221111111111111111111", "positions_angstrom": [[9.522, 5.212, 6.254], [1.116, 10.161, 7.465], [8.882, 2.516, 6.248], [1.488, 9.898, 11.569], [2.77, 6.05, 5.422], [7.861, 1.729, 12.82], [8.828, 3.955, 5.471], [6.67, 3.954, 8.82], [2.35, 8.626, 5.54], [1.227, 9.735, 5.875], [0.573, 7.565, 12.603], [6.959, 6.61, 11.561], [7.623, 1.512, 5.981], [4.652, 8.296, 9.907], [9.323, 7.994, 6.194], [3.372, 4.409, 9.008], [2.025, 3.406, 5.16], [4.542, 7.228, 8.705], [2.175, 1.933, 7.21], [2.665, 0.436, 11.083], [8.638, 1.254, 10.2], [0.462, 1.744, 9.067], [2.566, 1.951, 11.645], [5.944, 7.46, 7.886], [6.15, 8.318, 6.506], [4.046, 10.262, 11.548], [7.881, 7.831, 11.19], [10.152, 8.029, 9.286], [2.721, 0.466, 9.463], [8.635, 5.38, 7.622], [1.447, 2.0, 5.753], [7.463, 9.278, 10.434], [6.041, 2.176, 10.896], [9.733, 7.534, 13.534], [9.811, 2.343, 10.005], [1.69, 3.309, 11.393], [1.71, 0.561, 5.032], [4.273, 3.109, 9.263], [5.422, 8.383, 12.624], [3.375, 7.465, 5.99], [9.518, 6.581, 5.412], [6.327, 2.264, 12.567], [7.717, 8.217, 6.086], [4.207, 5.767, 9.368], [3.365, 7.484, 7.616], [2.111, 4.739, 6.136], [1.508, 8.24, 11.485], [8.258, 4.146, 8.597], [6.875, 0.624, 7.147], [3.033, 4.495, 7.431], [9.944, 7.774, 7.7], [6.502, 3.853, 12.953], [0.146, 2.672, 11.382], [5.924, 9.937, 6.599], [8.842, 2.826, 7.846], [9.908, 9.601, 9.594], [4.935, 7.755, 5.535], [0.576, 4.932, 6.634], [10.242, 9.147, 5.506], [1.106, 7.742, 9.972], [8.443, 10.265, 9.573], [5.8, 2.637, 9.346], [5.98, 1.523, 8.139], [9.061, 7.23, 10.19], [4.386, 8.657, 11.459], [9.101, 3.869, 9.976], [9.96, 8.242, 14.952], [1.67, 0.915, 8.363], [10.326, 1.927, 5.876], [8.086, 10.448, 7.992], [2.106, 4.118, 10.029], [3.024, 7.788, 11.821], [5.859, 4.034, 16.942], [8.304, 8.745, 19.573], [1.506, 4.742, 23.963], [1.528, 0.248, 18.531], [8.511, 6.187, 22.433], [10.491, 1.822, 18.01], [5.07, 10.07, 16.75], [10.114, 7.601, 19.68], [3.29, 4.113, 18.116], [1.489, 1.268, 20.277], [6.754, 2.351, 21.957], [10.137, 2.735, 19.884], [1.499, 2.298, 23.9], [3.857, 6.938, 17.83], [3.255, 3.594, 23.54], [1.569, 6.906, 20.116], [6.756, 3.601, 23.544], [1.306, 3.804, 19.963], [5.009, 9.992, 23.96], [3.085, 2.918, 19.756], [10.253, 7.594, 21.942], [3.399, 7.618, 19.739], [8.554, 1.21, 20.302], [10.176, 7.053, 17.778], [5.435, 8.023, 16.712], [0.3, 1.731, 16.018], [6.759, 10.321, 22.146], [8.512, 9.999, 23.958], [6.859, 2.466, 19.859], [3.259, 5.065, 22.148], [6.22, 6.759, 15.317], [4.828, 0.119, 18.664], [10.256, 10.32, 22.136], [4.966, 6.373, 20.285], [3.254, 2.344, 21.952], [9.09, 0.758, 15.679], [5.009, 0.935, 22.438], [10.259, 8.848, 23.526], [1.507, 0.932, 22.425], [10.248, 2.348, 21.946], [3.802, 4.475, 14.582], [10.31, 3.286, 14.703], [1.231, 5.946, 15.43], [8.507, 2.306, 23.909], [5.009, 6.183, 22.436], [6.557, 1.237, 18.292], [3.26, 8.846, 23.53], [6.769, 7.599, 21.951], [3.263, 7.592, 21.947], [3.261, 10.317, 22.139], [5.003, 4.744, 23.968], [2.976, 9.406, 18.92], [8.564, 6.338, 20.334], [1.508, 7.551, 23.895], [5.167, 3.691, 19.833], [1.818, 4.316, 14.614], [6.884, 7.427, 19.844], [8.519, 7.555, 23.908], [6.758, 5.072, 22.154], [2.123, 2.59, 15.641], [8.507, 0.939, 22.431], [1.508, 6.178, 22.429], [4.994, 5.068, 18.341], [5.002, 2.301, 23.913], [8.427, 3.634, 19.428], [5.014, 7.552, 23.906], [8.508, 4.749, 23.964], [10.258, 5.066, 22.144], [5.031, 1.138, 20.391], [6.764, 8.849, 23.536], [10.254, 3.595, 23.536], [1.51, 9.992, 23.95], [7.435, 8.628, 16.724], [6.555, 6.524, 18.06], [5.387, 6.033, 13.412], [1.276, 0.002, 16.5], [8.986, 3.92, 12.926], [0.167, 9.437, 18.983], [4.647, 10.01, 14.264], [1.591, 4.333, 12.604], [3.294, 1.48, 18.265], [9.076, 6.082, 13.773], [8.455, 10.325, 17.912], [8.42, 6.552, 16.356], [4.466, 2.653, 15.963], [1.611, 7.891, 16.31], [5.294, 1.526, 13.624], [5.43, 8.778, 19.228], [8.466, 10.341, 13.892], [8.641, 8.45, 12.607], [3.863, 8.271, 15.264]]}, "structure_after_r2SCAN": {"cell_angstrom": [10.5, 10.5, 29.0], "elements": "Si O Si O O O O O O Si O O O O Si Si O Si O Si O O O O Si O Si Si O O Si O O Si Si Si O O O Si O Si O O O Si Si Si Si O O O O O O O O O O O Si Si O O Si O O Si O O O O O O O Hf Hf O O Hf O O O Hf O O Hf O Hf O O Hf O Hf O O Hf Hf O O Hf O O Hf O O O O Hf Hf Hf O O O O O Hf O Hf O O O O O O O O Hf Hf O O O Hf Hf Hf O O O O O O Hf Hf O O O La O La O Hg O O O La La La La O O Hg O O", "tags": "0001010000110101000111100111100111110110010100100001100100011101111000111121211111212121212121111122121121212222111221222221121112212212122212221111111111111111111", "positions_angstrom": [[9.522, 5.212, 6.254], [1.116, 10.161, 7.465], [8.882, 2.516, 6.248], [1.517, 9.955, 11.525], [2.77, 6.05, 5.422], [7.911, 1.588, 12.948], [8.828, 3.955, 5.471], [6.67, 3.954, 8.82], [2.35, 8.626, 5.54], [1.227, 9.735, 5.875], [0.522, 7.564, 12.388], [6.92, 6.676, 11.296], [7.623, 1.512, 5.981], [4.612, 8.314, 9.889], [9.323, 7.994, 6.194], [3.404, 4.404, 8.989], [2.025, 3.406, 5.16], [4.542, 7.228, 8.705], [2.175, 1.933, 7.21], [2.717, 0.461, 11.044], [8.669, 1.28, 10.212], [0.482, 1.755, 9.082], [2.614, 1.982, 11.599], [5.944, 7.46, 7.886], [6.15, 8.318, 6.506], [4.098, 10.299, 11.518], [7.894, 7.878, 11.037], [10.198, 8.073, 9.259], [2.766, 0.482, 9.423], [8.635, 5.38, 7.622], [1.447, 2.0, 5.753], [7.436, 9.301, 10.298], [6.194, 2.251, 10.878], [9.701, 7.736, 13.325], [9.841, 2.368, 10.025], [1.757, 3.336, 11.316], [1.71, 0.561, 5.032], [4.3, 3.105, 9.292], [5.451, 8.433, 12.612], [3.375, 7.465, 5.99], [9.518, 6.581, 5.412], [6.545, 2.401, 12.508], [7.717, 8.217, 6.086], [4.222, 5.76, 9.349], [3.365, 7.484, 7.616], [2.111, 4.739, 6.136], [1.536, 8.299, 11.388], [8.258, 4.146, 8.597], [6.875, 0.624, 7.147], [3.033, 4.495, 7.431], [9.944, 7.774, 7.7], [6.961, 3.935, 12.9], [0.199, 2.716, 11.394], [5.924, 9.937, 6.599], [8.842, 2.826, 7.846], [9.936, 9.641, 9.584], [4.935, 7.755, 5.535], [0.576, 4.932, 6.634], [10.242, 9.147, 5.506], [1.192, 7.823, 9.856], [8.468, 10.301, 9.56], [5.831, 2.646, 9.338], [5.98, 1.523, 8.139], [9.115, 7.247, 10.119], [4.407, 8.67, 11.464], [9.143, 3.884, 9.951], [10.086, 8.552, 14.663], [1.67, 0.915, 8.363], [10.326, 1.927, 5.876], [8.086, 10.448, 7.992], [2.09, 4.089, 9.915], [3.017, 7.857, 11.826], [6.552, 5.055, 16.378], [9.119, 9.599, 19.344], [2.274, 5.739, 23.702], [2.349, 1.035, 18.336], [9.279, 7.184, 22.171], [11.253, 2.554, 17.856], [5.704, 11.105, 16.447], [10.852, 8.385, 19.411], [4.098, 4.86, 17.72], [2.265, 2.188, 20.018], [7.522, 3.348, 21.696], [10.972, 3.646, 19.614], [2.267, 3.295, 23.639], [4.577, 7.762, 17.668], [4.022, 4.591, 23.278], [2.3, 7.694, 19.918], [7.524, 4.598, 23.282], [2.14, 4.702, 19.617], [5.777, 10.989, 23.698], [3.898, 3.776, 19.467], [11.02, 8.591, 21.68], [4.074, 8.462, 19.522], [9.315, 2.167, 20.045], [10.762, 7.798, 17.518], [5.988, 8.988, 16.533], [0.972, 2.401, 15.873], [7.527, 11.318, 21.885], [9.279, 10.996, 23.696], [7.662, 3.457, 19.59], [4.027, 6.062, 21.886], [6.762, 7.708, 15.234], [5.644, 1.06, 18.4], [11.023, 11.317, 21.874], [5.727, 7.385, 20.057], [4.021, 3.341, 21.69], [9.838, 1.428, 15.598], [5.777, 1.932, 22.176], [11.026, 9.845, 23.264], [2.274, 1.929, 22.163], [11.015, 3.345, 21.684], [4.326, 5.089, 14.181], [10.816, 4.027, 14.8], [1.856, 6.619, 15.102], [9.275, 3.303, 23.648], [5.777, 7.18, 22.175], [7.333, 2.223, 18.027], [4.028, 9.843, 23.268], [7.537, 8.596, 21.689], [4.03, 8.589, 21.686], [4.028, 11.314, 21.878], [5.771, 5.741, 23.706], [3.877, 10.349, 18.94], [9.271, 7.208, 20.074], [2.276, 8.548, 23.634], [5.998, 4.69, 19.446], [2.351, 4.94, 14.311], [7.624, 8.338, 19.609], [9.286, 8.552, 23.646], [7.526, 6.068, 21.892], [2.769, 3.29, 15.365], [9.274, 1.936, 22.17], [2.276, 7.175, 22.167], [5.717, 5.958, 17.895], [5.769, 3.298, 23.652], [9.258, 4.542, 19.07], [5.782, 8.549, 23.644], [9.276, 5.746, 23.703], [11.025, 6.062, 21.882], [5.768, 2.163, 20.102], [7.532, 9.846, 23.274], [11.022, 4.592, 23.274], [2.277, 10.989, 23.689], [8.062, 9.645, 16.333], [7.299, 7.4, 17.844], [6.134, 6.391, 13.46], [2.077, 0.732, 16.338], [9.325, 3.967, 13.153], [1.041, 10.153, 18.722], [4.752, 10.616, 14.129], [1.742, 4.442, 12.456], [4.041, 2.327, 17.997], [9.053, 6.281, 13.776], [9.226, 11.269, 17.822], [8.904, 7.045, 16.21], [5.049, 3.375, 15.731], [1.856, 8.649, 15.918], [5.289, 1.997, 13.458], [6.378, 9.717, 18.684], [8.069, 10.65, 14.503], [8.564, 8.486, 12.433], [4.225, 9.087, 15.37]]}, "run_times": ["melt and quench of 2 cells with the learned potential PET-MAD, 64 runs (163 atoms): 2,840 to 6,545 s each on 4 vCPUs (AMD EPYC, Intel Xeon).", "r²SCAN relaxation, 112 runs (163 atoms): 130 to 1,193 s each on 16 vCPUs (AMD EPYC, Intel Xeon).", "HSE06 single point, 4 runs (163 atoms): 837 to 1,008 s each on 16 vCPUs (Intel Xeon)."]}